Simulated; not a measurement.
{"material": "amorphous SiO₂/largely crystalline HfO₂ with an oxide layer of 75% Ti and 25% Yb", "family": "dipole layers between amorphous silica and largely crystalline hafnia", "design": {"dopant": "Ti", "codopant": "Yb", "share": 25}, "added_cations_1e14_per_cm2": {"Ti": 5.44, "Yb": 1.81}, "method": "Learned potentials made this structure. NEP89 quenched the two films, and PET-MAD relaxed them, and then, with every mass set to 25 u, melted the middle of the stack at 5000 K, held it at 3200 K for 4.5 ps, cooled it to 1400 K in 9 ps and then to 100 K, and relaxed it. r²SCAN in VASP at 420 eV (PAW, Γ point, dipole correction) then relaxed it for up to 12 steps, towards 0.12 eV/Å. Atoms tagged 0 stayed where the potentials put them, and those tagged 2 moved as one body. A threshold shift is the vacuum step of a blank, which is the same stack with a layer of HfO₂, less this stack's. The learned potential is poor for open 4f shells, so it melted Lu in place of Yb, and only the DFT relaxation tells the two apart. There Yb is trivalent, with its 4f electrons held in the core, so their levels are left out of the gap. Our DFT code has no PAW file of Eu, Gd or Yb with 4f in the core, so VASP calculated these cells. The undoped ones are our DFT code's.", "check_against_measurements": "This method missed its check: for six elements, differences between mean shifts were 0.32 V off, where 0.25 was allowed and predicting no change gives 0.44. That supports a large change's direction, and not its size. The other quantities are unchecked. Measured with Ti alone, in other stacks: about +0.25 V for 1 nm of its oxide (Maeng et al., Applied Physics Letters 96, 082905, 2010). No measured shift was compared for Yb.", "limits": "There is no silicon channel, gate metal or fixed charge, and the layer was put at the interface by hand. The potentials have no explicit long-range electrostatics. PET-MAD's energies favour large dipoles more than r²SCAN's do, so it probably exaggerates differences between layers. The slab's free faces can set its gap. The melt's height is fixed by an assumed volume for each oxide, which the added thickness mostly repeats.", "note": "This is one small glass. Its step scatters from glass to glass by 0.6 to 1.2 V, depending on the layer, so only the mean of many is a prediction. A state's shares are of its weight inside VASP's PAW spheres, and another division would give other shares.", "zero_of_the_shifts": "The blank only adds HfO₂ to HfO₂, which should shift nothing, yet its vacuum step lies 0.26 ± 0.05 V from that of the stack with no layer, for an unknown cause. So the zero of these shifts is unsure by about that much, and those from the blank were mostly more negative than the measured ones. This layer's mean shift is negative from the blank and positive from the stack with no layer, so the calculation doesn't show which way it moves a threshold.", "threshold_shift_of_all_cells_V": {"mean": -0.087, "standard_error": 0.07, "cells": 126, "mean_from_the_stack_with_no_layer": 0.182}, "r2SCAN": {"vacuum_step_hafnia_less_silica_eV": -2.359, "slab_gap_eV": 2.358, "highest_filled_state_shares": {"O": 0.95, "Si": 0.01, "Hf": 0.0, "Ti": 0.04, "Yb": 0.0}, "lowest_empty_state_shares": {"O": 0.09, "Si": 0.0, "Hf": 0.04, "Ti": 0.85, "Yb": 0.01}, "threshold_shift_V": 1.083, "largest_force_left_eV_per_angstrom": 0.32, "dopants": {"Ti": {"effective_coordination_number": 4.17, "oxygen_bond_angstrom": 1.868, "share_of_its_oxygens_on_Si": 0.63, "share_of_its_oxygens_on_Hf": 0.37}, "Yb": {"effective_coordination_number": 4.88, "oxygen_bond_angstrom": 2.17, "share_of_its_oxygens_on_Si": 0.9, "share_of_its_oxygens_on_Hf": 0.1}}, "Si_O_Si_bridges": 37, "oxygens_on_one_Si": 24, "O_O_bonds": 0}, "structure_from_the_learned_potentials": {"cell_angstrom": [10.5, 10.5, 29.0], "elements": "O O O O O O Si O Si Si Si O O O O O Si Si Si O O O O O O Si Si Si O O O Si O O O O Si O O O O Si O O O O Si Si O O Si Si O O Si O O O O O Si Si Si Si O O O Si O O O Si O O Hf O O Hf Hf Hf O O O Hf O O O O Hf O O O Hf O O Hf O O O O Hf O Hf O O Hf O O O O O O Hf Hf Hf O Hf Hf O O O Hf Hf O Hf O O O Hf O Hf O O O O O O O O Hf Hf O O Hf O O O Ti Ti Ti Yb Ti O O O O O O Ti O Yb O O O O O Ti", "tags": "01000110010010111010110110011101111010000110111101110000110000011010101022221112112112212212212122211122122221112211111112221112121121212122221111111111111111111111111", "positions_angstrom": [[2.609, 7.785, 8.296], [3.991, 1.781, 16.63], [5.663, 5.964, 8.513], [4.306, 8.141, 6.348], [8.296, 1.01, 6.184], [5.499, 5.022, 12.468], [9.6, 10.123, 12.157], [8.242, 5.737, 7.508], [5.286, 4.387, 8.447], [9.523, 3.689, 12.046], [10.488, 8.053, 6.462], [6.395, 3.799, 7.438], [3.793, 2.38, 14.021], [2.153, 3.563, 5.728], [5.331, 3.9, 9.982], [1.257, 9.688, 9.531], [1.977, 5.751, 10.968], [8.825, 5.439, 6.022], [1.284, 8.112, 9.13], [3.838, 4.085, 7.785], [5.138, 9.584, 17.972], [9.511, 5.054, 12.965], [0.274, 1.742, 6.018], [6.729, 9.349, 10.0], [3.588, 3.232, 11.706], [6.728, 1.001, 6.515], [0.624, 3.317, 6.262], [2.125, 9.649, 13.236], [7.727, 6.83, 9.83], [9.904, 0.414, 10.8], [6.477, 1.127, 8.143], [5.929, 0.225, 9.431], [5.835, 7.83, 12.147], [7.948, 6.75, 14.506], [0.485, 9.948, 13.0], [6.797, 8.0, 7.532], [0.732, 3.481, 9.419], [1.538, 8.068, 5.944], [9.853, 0.628, 8.212], [2.889, 5.972, 6.273], [6.051, 10.086, 6.091], [1.341, 3.863, 16.441], [1.166, 1.917, 9.612], [4.785, 4.361, 5.368], [2.163, 9.508, 14.86], [1.844, 4.558, 9.883], [7.813, 7.379, 16.06], [0.326, 0.522, 9.5], [9.567, 6.902, 5.724], [10.0, 3.803, 10.474], [4.141, 2.89, 15.493], [7.416, 1.564, 11.993], [9.976, 4.324, 5.692], [4.895, 9.647, 8.412], [7.15, 6.618, 8.325], [6.222, 2.207, 5.531], [1.282, 7.115, 10.427], [1.677, 5.304, 12.475], [7.487, 4.775, 5.259], [0.604, 3.731, 7.816], [3.409, 4.463, 6.251], [5.507, 8.925, 7.094], [6.265, 3.812, 5.817], [4.583, 4.46, 11.289], [1.09, 2.656, 17.6], [0.049, 7.833, 8.114], [8.026, 3.078, 12.119], [2.859, 7.511, 6.712], [0.046, 2.637, 12.826], [9.984, 9.557, 6.113], [2.868, 8.354, 12.579], [9.77, 0.587, 6.605], [8.829, 3.56, 21.727], [1.836, 8.81, 21.734], [7.079, 10.224, 22.212], [3.579, 1.164, 23.741], [8.493, 1.93, 18.279], [3.857, 0.702, 18.267], [1.799, 3.653, 19.499], [5.331, 2.311, 23.315], [1.548, 4.942, 17.852], [9.097, 9.863, 18.07], [3.584, 8.856, 23.692], [0.027, 0.9, 18.314], [10.202, 0.323, 15.826], [1.832, 6.089, 21.924], [7.082, 6.415, 23.737], [0.249, 7.458, 19.712], [7.08, 4.974, 22.211], [1.831, 3.561, 21.73], [0.026, 4.813, 19.979], [5.334, 3.558, 21.728], [3.58, 10.223, 22.216], [6.003, 4.067, 17.976], [8.83, 8.808, 21.731], [7.308, 2.939, 16.747], [0.082, 6.415, 23.739], [5.329, 0.837, 21.927], [7.081, 1.166, 23.737], [4.483, 6.704, 14.296], [10.435, 6.252, 18.07], [4.711, 0.784, 10.47], [8.83, 2.312, 23.312], [3.582, 3.606, 23.686], [7.149, 4.432, 20.108], [1.833, 7.56, 23.317], [1.831, 0.838, 21.926], [0.08, 1.166, 23.739], [3.583, 6.413, 23.737], [3.563, 10.024, 20.086], [1.841, 10.434, 18.09], [3.574, 4.63, 20.081], [0.081, 10.225, 22.215], [3.581, 4.974, 22.211], [9.007, 8.66, 19.694], [8.814, 8.746, 11.935], [5.138, 3.321, 19.638], [0.552, 8.91, 15.789], [6.777, 1.156, 16.356], [5.64, 3.617, 15.455], [0.153, 2.223, 19.846], [5.332, 7.561, 23.313], [1.831, 2.311, 23.315], [0.08, 8.856, 23.69], [5.033, 8.468, 19.663], [3.335, 7.539, 19.402], [8.607, 0.703, 12.968], [8.831, 0.835, 21.924], [1.824, 8.749, 19.425], [5.329, 8.809, 21.728], [7.059, 10.377, 17.784], [7.11, 9.561, 19.88], [5.332, 6.086, 21.922], [1.13, 7.945, 17.444], [7.078, 8.857, 23.687], [2.88, 4.005, 15.729], [7.081, 3.608, 23.689], [0.095, 10.052, 20.059], [0.078, 3.608, 23.686], [0.081, 4.976, 22.212], [8.832, 7.561, 23.316], [8.832, 6.088, 21.925], [5.998, 1.466, 12.793], [9.005, 3.455, 19.622], [0.889, 2.703, 15.17], [3.311, 2.282, 19.385], [8.505, 6.923, 18.802], [7.305, 8.125, 11.044], [4.306, 1.453, 12.091], [7.054, 5.676, 18.484], [6.121, 5.454, 14.433], [4.261, 7.142, 12.624], [5.718, 1.488, 18.942], [8.687, 2.867, 15.259], [0.321, 5.049, 15.743], [2.856, 0.445, 12.608], [9.425, 7.2, 16.398], [0.276, 7.563, 14.278], [9.85, 6.097, 14.481], [5.96, 6.762, 19.284], [2.026, 3.444, 13.416], [6.85, 6.166, 16.61], [8.778, 4.552, 17.913], [7.183, 1.111, 10.503], [3.672, 5.887, 11.029], [7.288, 8.82, 16.44], [9.917, 1.776, 14.61]]}, "structure_after_r2SCAN": {"cell_angstrom": [10.5, 10.5, 29.0], "elements": "O O O O O O Si O Si Si Si O O O O O Si Si Si O O O O O O Si Si Si O O O Si O O O O Si O O O O Si O O O O Si Si O O Si Si O O Si O O O O O Si Si Si Si O O O Si O O O Si O O Hf O O Hf Hf Hf O O O Hf O O O O Hf O O O Hf O O Hf O O O O Hf O Hf O O Hf O O O O O O Hf Hf Hf O Hf Hf O O O Hf Hf O Hf O O O Hf O Hf O O O O O O O O Hf Hf O O Hf O O O Ti Ti Ti Yb Ti O O O O O O Ti O Yb O O O O O Ti", "tags": "01000110010010111010110110011101111010000110111101110000110000011010101022221112112112212212212122211122122221112211111112221112121121212122221111111111111111111111111", "positions_angstrom": [[2.609, 7.785, 8.296], [3.709, 1.331, 16.233], [5.663, 5.964, 8.513], [4.306, 8.141, 6.348], [8.296, 1.01, 6.184], [4.965, 4.871, 12.421], [9.398, 9.951, 12.128], [8.242, 5.737, 7.508], [5.286, 4.387, 8.447], [9.285, 3.572, 11.874], [10.488, 8.053, 6.462], [6.395, 3.799, 7.438], [3.432, 2.292, 13.723], [2.153, 3.563, 5.728], [5.324, 3.832, 9.958], [1.314, 9.737, 9.473], [1.889, 5.831, 10.918], [8.825, 5.439, 6.022], [1.286, 8.159, 9.106], [3.838, 4.085, 7.785], [4.774, 9.142, 17.588], [9.601, 4.942, 12.732], [0.274, 1.742, 6.018], [6.58, 9.327, 10.136], [3.294, 3.114, 11.4], [6.728, 1.001, 6.515], [0.624, 3.317, 6.262], [1.974, 9.527, 13.107], [7.692, 6.824, 9.845], [9.754, 0.084, 10.715], [6.477, 1.127, 8.143], [5.895, 0.213, 9.414], [5.566, 7.524, 12.069], [7.704, 6.4, 14.221], [0.299, 9.853, 12.998], [6.797, 8.0, 7.532], [0.448, 3.428, 9.406], [1.538, 8.068, 5.944], [9.853, 0.628, 8.212], [2.889, 5.972, 6.273], [6.051, 10.086, 6.091], [1.118, 3.544, 16.201], [0.969, 1.915, 9.743], [4.785, 4.361, 5.368], [2.1, 9.443, 14.74], [1.371, 4.537, 10.122], [7.491, 6.987, 15.78], [0.258, 0.466, 9.527], [9.567, 6.902, 5.724], [9.544, 3.633, 10.254], [3.859, 2.585, 15.24], [7.206, 1.516, 11.987], [9.976, 4.324, 5.692], [4.895, 9.647, 8.412], [7.15, 6.618, 8.325], [6.222, 2.207, 5.531], [1.188, 7.189, 10.413], [1.982, 5.521, 12.523], [7.487, 4.775, 5.259], [0.604, 3.731, 7.816], [3.409, 4.463, 6.251], [5.507, 8.925, 7.094], [6.265, 3.812, 5.817], [4.29, 4.361, 11.067], [0.742, 2.272, 17.279], [0.049, 7.833, 8.114], [7.772, 3.058, 12.174], [2.859, 7.511, 6.712], [-0.161, 2.493, 12.547], [9.984, 9.557, 6.113], [2.664, 8.191, 12.524], [9.77, 0.587, 6.605], [8.44, 3.011, 21.339], [1.448, 8.262, 21.346], [6.691, 9.675, 21.824], [3.191, 0.616, 23.353], [8.129, 1.445, 17.969], [3.489, 0.229, 17.844], [1.43, 3.146, 19.171], [4.942, 1.762, 22.927], [1.261, 4.536, 17.654], [8.747, 9.408, 17.708], [3.196, 8.307, 23.304], [-0.373, 0.472, 17.942], [10.001, 0.149, 15.694], [1.444, 5.54, 21.536], [6.694, 5.866, 23.348], [-0.126, 6.992, 19.37], [6.692, 4.425, 21.823], [1.443, 3.012, 21.342], [-0.363, 4.31, 19.636], [4.946, 3.009, 21.34], [3.192, 9.674, 21.828], [5.649, 3.585, 17.633], [8.442, 8.26, 21.342], [7.016, 2.526, 16.405], [-0.306, 5.866, 23.351], [4.941, 0.288, 21.539], [6.693, 0.617, 23.349], [4.333, 6.519, 14.316], [10.105, 5.777, 17.741], [4.607, 0.798, 10.335], [8.442, 1.763, 22.924], [3.194, 3.057, 23.298], [6.765, 3.92, 19.753], [1.445, 7.011, 22.928], [1.443, 0.289, 21.538], [-0.308, 0.617, 23.351], [3.194, 5.864, 23.349], [3.162, 9.556, 19.676], [1.432, 9.91, 17.587], [3.21, 4.106, 19.73], [-0.307, 9.676, 21.827], [3.193, 4.425, 21.822], [8.641, 8.184, 19.308], [8.562, 8.591, 12.103], [4.757, 2.824, 19.257], [0.549, 8.813, 15.693], [6.532, 0.738, 15.994], [5.396, 3.219, 15.164], [-0.219, 1.748, 19.493], [4.944, 7.012, 22.924], [1.443, 1.762, 22.926], [-0.308, 8.308, 23.302], [4.658, 8.009, 19.265], [2.978, 7.061, 19.082], [8.443, 0.628, 12.875], [8.443, 0.286, 21.536], [1.453, 8.246, 19.055], [4.941, 8.26, 21.34], [6.702, 9.974, 17.442], [6.744, 9.088, 19.517], [4.944, 5.537, 21.534], [0.843, 7.449, 17.15], [6.69, 8.308, 23.299], [2.713, 3.724, 15.674], [6.693, 3.059, 23.3], [-0.257, 9.561, 19.678], [-0.31, 3.059, 23.298], [-0.308, 4.427, 21.824], [8.443, 7.012, 22.927], [8.444, 5.539, 21.536], [5.767, 1.394, 12.727], [8.634, 2.97, 19.27], [0.738, 2.518, 14.839], [2.936, 1.788, 18.958], [8.152, 6.414, 18.517], [7.074, 7.994, 11.111], [4.074, 1.377, 11.928], [6.69, 5.205, 18.162], [5.858, 5.125, 14.258], [3.969, 6.855, 12.642], [5.333, 1.0, 18.553], [8.484, 2.599, 15.022], [0.112, 4.797, 15.57], [2.659, 0.272, 12.362], [9.051, 6.707, 16.185], [0.108, 7.448, 14.267], [9.678, 5.954, 14.344], [5.596, 6.311, 18.962], [1.759, 3.43, 13.079], [6.526, 5.766, 16.321], [8.385, 4.05, 17.569], [7.089, 1.094, 10.48], [3.534, 5.796, 10.62], [6.936, 8.413, 16.139], [9.746, 1.545, 14.371]]}, "run_times": ["melt and quench of 2 cells with the learned potential PET-MAD, 64 runs (167 atoms): 2,597 to 5,814 s each on 4 vCPUs (AMD EPYC, Intel Xeon).", "r²SCAN relaxation in VASP, 128 runs (167 atoms): 1,083 to 16,173 s each on 16 vCPUs (AMD EPYC, Intel Xeon).", "HSE06 single point in VASP, 4 runs (167 atoms): 1,856 to 2,210 s each on 16 vCPUs (AMD EPYC, Intel Xeon)."]}